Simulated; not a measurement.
{"formula": "Y2O2(CO3)", "space_group": "Cmcm", "property": "relaxed structure and formation energy", "method": {"name": "r²SCAN", "program": "dft", "known_error": "On oxides and halides in our tests, it missed measured formation enthalpies by 0.07 eV per atom and volumes by 1% on average. Its competing phases and elements may have used any of our builds. Put on one zero, their energies agreed within 0.13 meV per atom in nine of ten, but about one magnetic run in fifty ended in another state."}, "notes": ["A learned potential took the relaxation's first steps, and DFT finished it. No distortion of lower symmetry was looked for, except any that an order of spins or orbitals brings, so the crystal may be unstable against one.", "The hull is built from a list of measured and predicted phases of these elements, in the same method. Most of those were relaxed by a learned potential and then loosely by DFT, which in a few left the potential's cell as it was.", "In our tests the cohesive energies of 22 transition metals missed by 0.4 eV per atom on average, and a compound carries its elements' errors in proportion.", "A label such as O1 counts that element's sites, in the structure's order.", "The formation energy is relative to hcp Y (ferromagnetic in r²SCAN, unlike the real metal; the moments lower that metal by about 40 meV per Y atom), graphite and O₂ molecules.", "The gap in r²SCAN is typically 20 to 30% too narrow, by our tests."], "values": {"formation_energy_eV_per_atom": -3.058, "energy_above_hull_meV_per_atom": 32, "cohesive_energy_eV_per_atom": 6.82, "band_gap_eV": 4.83, "gap_is_direct": false, "least_direct_gap_eV": 4.84, "density_g_per_cm3": 4.62, "volume_Å3_per_atom": 12.12, "magnetic_order": "none", "dimensions_of_bonding": 3, "is_polar": false, "nearest_neighbours_Å": {"C–O": 1.27, "Y–O": 2.27}, "neighbours": {"Y": "8 O at 2.27 to 2.69 Å [YO₈ cube]", "C": "3 O (1 at 1.27 and 2 at 1.29 Å)", "O1": "1 C at 1.27 Å and 2 Y at 2.42 Å", "O2": "4 Y (1 at 2.27, 2 at 2.28 and 1 at 2.31 Å)", "O3": "1 C at 1.29 Å and 3 Y (2 at 2.46 and 1 at 2.69 Å)"}, "shortest_distances_of_other_pairs_Å": {"Y–C": 2.96, "Y–Y": 3.58}, "lowest_mixture_of_other_formulas": [{"formula": "Y2(CO3)3", "space_group": "I2_13", "share_of_atoms": 0.583, "formation_energy_eV_per_atom": -2.433, "structure_is_by_analogy": true}, {"formula": "Y2O3", "space_group": "Ia-3", "share_of_atoms": 0.417, "formation_energy_eV_per_atom": -3.871, "structure_is_from": "the Materials Project"}], "energy_above_that_mixture_meV_per_atom": -26}, "structure": {"cell": {"a": 3.766, "b": 6.834, "c": 15.062}, "sites": [["Y", "8f", 0, 0.1654, 0.0933], ["C", "4c", 0, 0.428, 0.25], ["O", "4c", 0, 0.2425, 0.25], ["O", "8f", 0, 0.1633, 0.5576], ["O", "8f", 0, 0.4837, 0.6744]], "relaxed_in": "r²SCAN", "before_relaxation": {"source": "a calculated one, made by putting other elements into a structure from the Materials Project or the Crystallography Open Database and relaxing it with the learned potential PET-OMat", "space_group": "Cmcm", "cell": {"a": 3.798, "b": 6.867, "c": 15.169}, "sites": [["Y", "8f", 0, 0.1658, 0.0929], ["C", "4c", 0, 0.4285, 0.25], ["O", "4c", 0, 0.2421, 0.25], ["O", "8f", 0, 0.1633, 0.5573], ["O", "8f", 0, 0.4832, 0.6742]]}}, "notes_on_the_results": {"notes": ["Through its 8 O, Y shares edges with 9 Y and 1 C, and corners with 1 Y and 2 C. Through its 3 O, C shares edges with 2 Y, and corners with 4 Y.", "The crystal lies 32 meV per atom above another structure of this formula, one built by analogy with a form of La₂CO₅, in space group C2/c. That structure has a formation energy of −3.090 eV per atom and 12.1 Å³ per atom, and is listed with 48 atoms in its primitive cell. On its own mesh of k-points, that structure's gap is 5.1 eV in r²SCAN.", "The relaxed crystal is itself among the listed phases, one built by analogy with a form of Dy₂CO₅.", "No moments survive from a start with parallel spins.", "The band gap is indirect, from a point near k = (0.26, 1, 0) to a point near k = (0.32, 1, 0). At their nearest, the two edges' k-points lie 0.09 Å⁻¹ apart. The least direct gap lies at a point near k = (0.3, 1, 0). Here k is in the reciprocal axes of the conventional cell."]}, "run_times": {"relaxation_and_ground_state": ["The learned potential PET-MAD, first guess at the structure, which DFT may not use (16 atoms): 10 s on 4 vCPUs (AMD EPYC).", "r²SCAN single point, 2 runs (16 atoms): 12 s (48 k-points, spin-polarised) and 14 s (216 k-points) on 4 vCPUs (AMD EPYC).", "r²SCAN relaxation (16 atoms, 48 k-points, 5 steps): 13 s on 4 vCPUs (AMD EPYC).", "r²SCAN single point with band energies (16 atoms, 48 k-points, bands at 108 k-points): 7 s on 16 vCPUs (AMD EPYC).", "r²SCAN single point with band energies, 2 runs (16 atoms, 48 k-points): 8 s (bands at 8 k-points) and 9 s (bands at 23 k-points) on 4 vCPUs (Intel Xeon).", "Together these used 6.3 vCPU-minutes."]}}